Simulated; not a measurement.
{"formula": "C12H10Na2O6P2", "space_group": "C2/c", "property": "band gap", "method": {"name": "HSE06, without phonons or spin–orbit coupling, but for the values that name the coupling", "program": "dft"}, "notes": ["HSE06's band edges were sought on its k-mesh, at points where the ground state's bands lie at or near their edges, and where its own levels pointed to a narrower gap. So a place that symmetry doesn't fix is usually taken from those bands, and is only rough.", "Coordinates of k are in the reciprocal axes of the conventional cell."], "structure": {"cell": {"a": 27.723, "b": 7.393, "c": 6.343, "beta": 99.48}, "sites": [["Na", "4e", 0, 0.0436, 0.25], ["Na", "4e", 0, 0.606, 0.25], ["H", "8f", 0.0753, 0.3514, 0.1646], ["H", "8f", 0.1075, 0.1245, 0.9157], ["H", "8f", 0.1726, 0.3987, 0.4357], ["H", "8f", 0.186, 0.1122, 0.147], ["H", "8f", 0.2518, 0.3854, 0.6646], ["C", "8f", 0.1339, 0.2648, 0.66], ["C", "8f", 0.139, 0.1828, 0.8606], ["C", "8f", 0.1755, 0.3359, 0.5921], ["C", "8f", 0.1842, 0.1762, 0.9923], ["C", "8f", 0.2206, 0.3283, 0.7236], ["C", "8f", 0.226, 0.2511, 0.9285], ["P", "8f", 0.0746, 0.2942, 0.503], ["O", "8f", 0.0386, 0.166, 0.5779], ["O", "8f", 0.0594, 0.4915, 0.509], ["O", "8f", 0.0787, 0.2431, 0.2641]], "relaxed_in": "r²SCAN+rVV10", "starting_structure": "a measured one from the Crystallography Open Database"}, "values": {"band_gap_eV": 4.01, "gap_type": "indirect, but nearly direct", "valence_top_at": "zone-boundary point k = (1, 0, 0)", "conduction_bottom_at": "near k = (0.8, 0, −0.3)", "least_direct_gap_eV": 4.03, "least_direct_gap_at": "near k = (0.59, 0, 0.29)", "band_gap_with_spin_orbit_eV": 4.01}, "ground_state": {"method": "r²SCAN+rVV10", "program": "dft", "energy_above_hull_meV_per_atom": 125, "band_gap_eV": 3.34, "magnetic_order": "none"}, "notes_on_the_results": {"notes": ["Spin–orbit coupling doesn't change the gap in r²SCAN on this structure, and so is taken not to change HSE06's."], "on_the_method": {"known_error": "In our tests on crystals other than halides to which it gave 4 to 6 eV, HSE06 missed 14 measured band gaps by 0.4 eV on average, nearly always too narrow, and 28 edges of absorption by as much, either way."}}, "run_times": {"this_property": ["HSE06 single point with band energies (64 atoms, 9 k-points, bands at 3 k-points): 5.5 min on 16 vCPUs (Intel Xeon).", "r²SCAN single point, 2 runs (64 atoms): 8 s (15 k-points) and 15 s (60 k-points) on 16 vCPUs (AMD EPYC).", "r²SCAN single point with band energies, 3 runs (64 atoms, 15 k-points): from 16 s (bands at 46 k-points) to 23 s (bands at 25 k-points) on 16 vCPUs, summing to 60 s.", "r²SCAN+SOC single point with band energies (64 atoms, 15 k-points, with a search for the band edges): 39 min on 16 vCPUs (AMD EPYC).", "Together these used 12 vCPU-hours.", "Of these, the runs added for a study of the band edges with spin–orbit coupling used 11 vCPU-hours."]}}